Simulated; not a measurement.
{"formula": "Pt", "space_group": "Fm-3m", "property": "relaxed structure and ground state", "method": {"name": "LDA", "program": "dft", "in_general": "The crystal is relaxed with density functional theory in a plane-wave PAW code, using LDA, the local density approximation, with spin. DFT starts from a learned potential's guess (PET-MAD or PET-OMat) where that lies near the starting structure, and from the starting structure too where the guess goes far. A few collinear magnetic orders are tried wherever a moment survives, and the relaxation keeps the starting symmetry unless such an order lowers it. All this is at 0 K, for perfectly ordered crystals, without zero-point energy, spin–orbit coupling, a Hubbard U or long-range dispersion forces."}, "structure": {"cell": {"a": 3.894}, "sites": [["Pt", "4a", 0, 0, 0]], "relaxed_in": "LDA", "starting_structure": "a measured one from the Crystallography Open Database", "before_relaxation": {"space_group": "Fm-3m", "cell": {"a": 3.922}, "sites": [["Pt", "4a", 0, 0, 0]]}}, "values": {"volume_Å3_per_atom": 14.76, "density_g_per_cm3": 21.95, "formation_energy_eV_per_atom": 0.0, "band_gap_eV": 0.0, "magnetic_order": "none"}, "measured": ["Measured at an unlisted temperature: a = 3.922 Å (Ochi et al., Inorganic Chemistry, 2013; COD 4334349). The relaxed volume is 2.1% smaller."], "notes_on_the_results": {"notes": ["Relaxed Pt: space group Fm-3m, 1 atom in the primitive cell, 14.76 Å³ per atom, 21.95 g/cm³", "Neighbours: Pt has 12 Pt at 2.75 Å [cuboctahedron].", "Formation energy: 0.000 eV per atom, from fcc Pt (space group Fm-3m).", "Magnetism: no moments. No lower state came from starting with parallel or opposed spins.", "Band gap (LDA): none, so it is a metal. The density of states at the Fermi level, averaged over about 0.1 eV, is 1.88 per eV per atom."]}, "run_times": {"this_calculation": ["LDA single point, 6 runs: from 1 s (1 atom, 8×8×8 k-mesh, spin-polarised) to 5 s (2 atoms, 2,048 k-points, spin-polarised, light settings) on 4 vCPUs, summing to 14 s.", "LDA relaxation, 2 runs (1 atom, 4 steps): 3 s (18×18×18 k-mesh) and 4 s (24×24×24 k-mesh) on 4 vCPUs.", "LDA single point with band energies (1 atom, 14×14×14 k-mesh, bands at 413 k-points): 2 s on 4 vCPUs (Intel Xeon).", "Together these used 92 vCPU-seconds."]}}